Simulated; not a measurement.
{"property": "core-level binding energies and their shifts (XPS)", "surface": "Ir(111), with a quarter layer of O in fcc hollows (2×2)", "species": "Cl (chlorine atom), adsorbed whole. It is bonded to 1 Ir of the surface.", "structure_from": "r²SCAN+rVV10 in our DFT code relaxed it, after a search with a learned potential. It's the lowest structure found in which the adsorbate stays whole, and its reactions, which may lead lower, weren't searched for. In that functional it lies at -3.07 eV from the clean slab and the free adsorbate.", "series": ["Core levels after adsorption of single atoms on Ir(111), with a quarter layer of O in fcc hollows (2×2), changing the element", "Core levels after adsorption of Cl on metals with adsorbed O, changing the metal, with its usual cover of O"], "slab": "The slab was cut from the bulk crystal, with 4 atomic layers. The lowest 2 are held at the bulk's places. Here its cell has 64 Ir, 4 O and Cl in all, on 1.02 nm², which makes 0.98 of the added species per nm².", "definition": "A binding energy is the energy that takes one electron out of that atom's core shell, with the other electrons relaxed and the nuclei held, as in the main line of an X-ray photoelectron spectrum (XPS). It counts from the Fermi level. For a shift from a gas, the clean face's work function is added. A shift is this line less the other, so that a positive one is a higher binding energy. Its initial-state part is the change in the depth of the shell's Kohn–Sham level without a hole, and its final-state part is the rest, which is negative where the hole is better screened. Satellites, multiplets and vibrations are left out.", "method": "Plane-wave PAW DFT in VASP 6.6.1, in r²SCAN, RPBE and PBEsol, all on that one structure, with a cutoff of 450 eV, real-space projectors, Gaussian smearing of 0.15 eV, a shifted 3×3 mesh, and the Coulomb kernel cut off across the vacuum. The PAW files are Ir, O and Cl_GW. Each energy is the difference of two self-consistent total energies, with and without the hole (ΔSCF). The hole is spherical and has no spin, and the rest of the core is frozen. The runs have no spin. The electron goes to the Fermi level. Our own classical correction, for a charge and its mirror image with the calculated dipole, takes out the repulsion of the hole's periodic images. Charges are Bader's, from critic2, and count the hole's own. They're only a rough guide to a shift, since a hole makes its atom's basin swell, and the border between two atoms of one element moves easily. So a species' gain of Bader electrons overstates what the hole draws from the slab, most of all where its atom is bonded to the surface. A bond here is a distance within about 0.4 Å of the sum of two covalent radii.", "scale": "The calculation gives only differences, so each functional is made to match one measured line of each element, which no shift depends on: Cl 2p3/2 at 207.39 eV in HCl gas (as given by Beach, 1985); Ir 4f7/2 at 60.8 eV from the Fermi level in iridium (as given by the X-Ray Data Booklet).", "known_errors": "Our lab check was on faces of metals, clean and with atoms or small molecules. r²SCAN missed 19 measured shifts of the substrate's own top atoms by 0.07 eV on average, or 20% of their mean size (RPBE by 0.06 eV and PBEsol by 0.06 eV), and by 0.1 at most, and had the right sign in 15 of the 15 of 0.2 eV or more. It missed 34 binding energies by 0.20 eV on average, or 0.05% (RPBE by 0.26 eV and PBEsol by 0.27 eV), and by 0.7 at most. In a change of those from one species or surface to another it missed by 0.29 eV, or 23% of the changes' mean size. That met our own marks. On the molecules by which we chose the PAW files, r²SCAN's shifts differed on average from those of all-electron PySCF, whose whole core relaxes, by 0.09 eV for Cl (3%; 7 molecules; 0.03 eV in the final-state part alone). No all-electron calculation has tested the frozen core of Ir. In tests on Al, Cu or Ru, a line moved by 0.02 eV on average and 0.07 at most with the holes twice as far apart, at the same coverage (6 holes, in PBEsol); by 0.01 eV on average and 0.02 at most with a finer k-mesh (6 holes, in PBEsol); by 0.04 eV on average and 0.14 at most with a cutoff of 600 eV and exact projectors (6 holes, in r²SCAN). At the top of a tall species the holes' distance moved one by 0.11 eV. No thicker slab of a metal was tested. No shift of a surface species from a free molecule was checked against measurements, and such a one also has the error of the face's vacuum level. The lines are for this coverage, and include the field of the species in the other cells. In three PBEsol tests outside metals, a quarter of the coverage moved a line by 0.14 to 0.37 eV, or 14 to 27% of the species' change to the vacuum level. A line also depends on its structure: bonds 0.02 Å shorter moved one molecule's Hf 4f by 0.22 eV.", "substrate": {"about": "Its own lines are of a hole in a supercell of 64 atoms of the bulk crystal, at the slab's calculated lattice. The scales' crystals have lattices of their own, so even a pure metal's line can differ a little from the one that sets its scale.", "binding_energy_eV": {"Ir 4f7/2": {"r²SCAN": 60.81, "RPBE": 60.81, "PBEsol": 60.81}}, "clean_face's_work_function_eV": {"r²SCAN": 5.71, "RPBE": 5.47, "PBEsol": 5.73}, "work_function_with_the_species_in_r²SCAN_eV": 6.03}, "lines": [{"line": "Cl 2p3/2", "atom": "Cl1", "which_is": "Cl, bonded to Ir of the surface", "atoms_like_it_with_itself": 1, "bond_lengths_ang": {"surface Ir": [2.29]}, "height_over_the_clean_face's_outermost_heavy_atom_ang": 1.1, "binding_energy_eV": {"r²SCAN": 196.82, "RPBE": 196.98, "PBEsol": 197.01}, "shifts": [{"from": "free HCl's Cl bonded to H", "eV": {"r²SCAN": -4.86, "RPBE": -4.94, "PBEsol": -4.64}, "initial-state_part_in_r²SCAN_eV": -0.42, "final-state_part_in_r²SCAN_eV": -4.44}], "in_r²SCAN": {"bader_charge_without_and_with_the_hole_e": [-0.38, 0.07], "species'_gain_of_bader_electrons_with_the_hole": 0.56, "correction_for_the_hole's_images_already_included_eV": -0.02}}, {"line": "Ir 4f7/2", "atom": "Ir2", "which_is": "surface Ir bonded to 9 Ir, and to Cl of the species", "atoms_like_it_with_itself": 1, "bond_lengths_ang": {"Ir": "2.71 to 2.74", "species Cl": [2.29]}, "height_over_the_clean_face's_outermost_heavy_atom_ang": -1.2, "binding_energy_eV": {"r²SCAN": 60.57, "RPBE": 60.58, "PBEsol": 60.6}, "shifts": [{"from": "the substrate's own line", "eV": {"r²SCAN": -0.24, "RPBE": -0.22, "PBEsol": -0.21}, "initial-state_part_in_r²SCAN_eV": -0.29, "final-state_part_in_r²SCAN_eV": 0.05}], "in_r²SCAN": {"bader_charge_without_and_with_the_hole_e": [0.14, -0.04], "correction_for_the_hole's_images_already_included_eV": 0.0}}], "agreement_of_the_functionals": {"shifts_whose_sign_they_agree_on": 2, "shifts_whose_sign_they_disagree_on": 0, "their_mean_span": "0.16 eV, or 6% of the shifts' mean size"}, "clean_face's_top_atoms'_binding_energies_in_r²SCAN_eV": ["Ir bonded to O and 9 Ir, 1.2 Å deep: 60.71", "Ir bonded to 9 Ir, 1.3 Å deep: 60.08", "Ir bonded to 12 Ir, 3.4 Å deep: 60.88"], "structure": {"about": "In Å, with z along the outward normal. The atoms with lines are numbered, and the rest of the species and the slab's nearest atoms follow.", "cell_ang": [[10.844, 0.0, 0.0], [-5.422, 9.391, 0.0], [0.0, 0.0, 19.0]], "atoms": ["Cl1 0.00 0.00 0.00", "Ir2 0.01 -0.01 -2.29", "Ir 1.36 0.77 -4.52", "Ir 0.01 -1.56 -4.52", "Ir -1.33 0.77 -4.52", "Ir 1.31 2.40 -2.30", "Ir 2.74 -0.08 -2.30", "Ir -1.42 -2.33 -2.30", "Ir 1.44 -2.34 -2.30", "Ir -2.72 -0.09 -2.30", "Ir -1.29 2.40 -2.30", "O -2.70 1.56 -1.12", "O 2.72 1.56 -1.12", "O 0.01 -3.14 -1.12"]}, "run_times": ["the ground state of a slab in VASP, in PBEsol and then RPBE and then r²SCAN (69 atoms): 1,946 s on 16 vCPUs (AMD EPYC).", "a core hole of a slab in VASP, in PBEsol and then RPBE and then r²SCAN, 2 runs (69 atoms): 2,104 to 2,544 s each on 16 vCPUs (AMD EPYC, Intel Xeon)."]}